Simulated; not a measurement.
{"formula": "Ti2PdN", "space_group": "R3m", "property": "orbital make-up of the electronic states", "method": {"name": "r²SCAN, with Löwdin's projections of the states", "program": "our DFT code", "known_error": "In our tests on 61 crystals, our DFT code and VASP agreed within 0.05 eV on a centre and 1 point on a share nine times in ten, but another choice of orbitals often changes a share by 10 to 60% of itself, and typically moves a centre by 0.1 eV, or by 0.3 for an early metal's d and 0.7 for a metal's p."}, "notes": ["Our DFT code projects the states on free atoms' orbitals, made orthogonal by Löwdin's method, and our own script averages over energy, so counts and shares are approximate.", "A shell's centre is the mean energy of the middle 80% of its filled states, over all its element's atoms, and its marks are the means around their 10% and 90% points. Its count includes its share of the bonds, so a formally empty shell has one too.", "What a shell has below the lowest energy that is counted, as in the 2s bands of N, O and F, is left out, so its count can be short.", "Energies are from the Fermi level, and states are counted down to −12 eV. A shell may have gaps between its marks, so its centre is a mean and needn't be a level. Weight in a distant band can pull a mark far out, and the centre too.", "Densities of states are of both spins, and are converged to about 5%, except beside narrow peaks and in dips. Those at the Fermi level are averaged over about 0.1 eV, so beside a steep edge they take in its tail.", "The rest of the states lies in shells that aren't named, such as most elements' outer s, or in no orbital, as between the atoms. Most metals' empty p shells aren't projected on, so their neighbours' counts and shares take in part of that weight."], "caution": "The crystal's structure or ground state is in some doubt; see the notes after the results.", "values": {"filled_shells": {"Ti 3d": {"electrons_per_atom": 2.7, "centre_eV": -2.56, "lower_mark_eV": -6.0, "upper_mark_eV": -0.2}, "Pd 4d": {"electrons_per_atom": 9.2, "centre_eV": -3.39, "lower_mark_eV": -4.5, "upper_mark_eV": -1.8}, "N 2p": {"electrons_per_atom": 4.1, "centre_eV": -5.64, "lower_mark_eV": -6.8, "upper_mark_eV": -4.2}}, "states_at_the_fermi_level_per_eV_per_atom": 0.75, "mean_states_per_eV_per_atom_in_ranges_from_the_fermi_level": {"−1.5 to 0 eV": 0.66, "−0.3 to 0 eV": 0.91, "0 to 0.3 eV": 0.59, "0 to 1.5 eV": 0.66}, "shares_at_the_fermi_level_percent": {"Ti 3d": 70, "Pd 4d": 9, "N 2p": 3, "the rest": 18}, "states_at_the_fermi_level_per_eV_per_atom_of_its_element": {"Ti 3d": 1.04, "Pd 4d": 0.28, "N 2p": 0.083}}, "structure": {"cell": {"a": 2.965, "c": 19.962}, "sites": [["Ti", "3a", 0, 0, 0], ["Ti", "3a", 0, 0, 0.2165], ["Pd", "3a", 0, 0, 0.4413], ["N", "3a", 0, 0, 0.6096]], "relaxed_in": "r²SCAN", "starting_structure": "a calculated one from the Alexandria database"}, "ground_state": {"method": "r²SCAN", "program": "our DFT code", "energy_above_hull_meV_per_atom": 69, "magnetic_order": "ferromagnetic", "kind_of_order_is_decided_in_this_method": false}, "notes_on_the_results": {"notes": ["Within 1.5 eV of the Fermi level the density of states, per eV and atom and averaged over about 0.1 eV, is highest (1.02) at the upper end of that range. Within 1.5 eV of the Fermi level it is lowest (0.43) at −0.65 eV.", "The remaining notes are on the crystal's structure and ground state.", "Another structure of this formula, one from Alexandria in space group Cmcm, lies 46 meV per atom below the crystal.", "The magnetic order is undecided, since the lowest states are too close to rank with confidence. DFT often gives a metal weak moments that the real one lacks, so this one's may not be real."]}, "run_times": {"this_property": ["Our DFT code, r²SCAN single point with density of states (4 atoms, 14×14×14 k-mesh, 26×26×26 k-mesh for the density of states, spin-polarised): 75 s on 16 vCPUs (Intel Xeon)."]}}